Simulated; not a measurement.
{"formula": "Ba2LaTe3", "space_group": "P-3m1", "property": "electric field gradients and quadrupole couplings", "method": {"name": "r²SCAN+rVV10", "program": "dft", "known_error": "In our tests on 74 crystals, 83 quadrupole couplings of various elements lay typically 10% from the measured ones, and within 25% four times in five, though small ones can be far off."}, "notes": ["The gradients are for atoms at rest. Vzz is the tensor's principal value of largest size. A coupling is the size of eQVzz/h, for the isotope's tabulated quadrupole moment Q (Stone, IAEA, INDC(NDS)-0833, 2021). A site's number counts its element's sites in the structure's order.", "Spin–orbit coupling is left out, which can move the gradients at and beside Te. In our tests it moved some heavy elements' by next to nothing, and Bi's in Bi₂Se₃ by over half."], "caution": "Some of these results are doubtful; see the notes after them.", "values": {"sites": {"Ba": {"Vzz_1e21_V_per_m2": -1.57, "asymmetry": 0.0, "isotope": "137Ba", "quadrupole_coupling_size_MHz": 8.94, "highest_NQR_line_MHz": 4.47}, "La": {"Vzz_1e21_V_per_m2": 1.05, "asymmetry": 0.0, "Vzz_axis": "along c", "isotope": "139La", "quadrupole_coupling_size_MHz": 5.22, "highest_NQR_line_MHz": 1.12}, "Te1": {"Vzz_1e21_V_per_m2": 3.23, "asymmetry": 0.0}, "Te2": {"Vzz_1e21_V_per_m2": -1.69, "asymmetry": 0.0}}}, "structure": {"cell": {"a": 4.772, "c": 11.961}, "sites": [["Ba", "2d", "1/3", "2/3", 0.3271], ["La", "1a", 0, 0, 0], ["Te", "1b", 0, 0, 0.5], ["Te", "2d", "1/3", "2/3", 0.8502]], "relaxed_in": "r²SCAN+rVV10", "starting_structure": "a calculated one from the Open Quantum Materials Database"}, "ground_state": {"method": "r²SCAN+rVV10", "program": "dft", "energy_above_hull_meV_per_atom": 27, "magnetic_order": "none"}, "notes_on_the_results": {"notes": ["At Ba, Te1 and Te2, a coarser mesh of k-points may change the gradient by up to a quarter, or by 0.04 × 10²¹ V/m² where it is small."]}, "run_times": {"this_property": ["r²SCAN+rVV10 single point with electric field gradients, 2 runs (6 atoms): 15 s (882 k-points) and 20 s (2,023 k-points) on 16 vCPUs (AMD EPYC)."]}}